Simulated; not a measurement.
{"formula": "Bi12GeO20", "space_group": "I23", "property": "self-trapping of a carrier as a small polaron", "of": {"carrier": "electron"}, "method": {"name": "r²SCAN supercell at one k-point, searched from several distortions in PBEsol, with the carrier's self-interaction avoided by taking its energy from an orbital of the distorted, neutral cell and its forces from a run with a twentieth of it, and corrected for the cell's size", "program": "VASP 6.6.1, with our DFT code for the permittivities, and pydefect 0.10.1 for the correction", "known_error": "In 34 cases in oxides and halides, of which only three were free holes, it agreed with measurement on whether a carrier traps itself."}, "notes": ["A starting distortion around a single atom was calculated for Bi, and for no other element.", "Only a few of the crystal's bonds and sites were distorted, so a trap elsewhere isn't ruled out.", "The values leave out spin–orbit coupling.", "The remaining notes are on the crystal's structure and ground state.", "With spin–orbit coupling a gap in r²SCAN is usually too narrow, so it needn't be nearer the real one than the gap without."], "caution": "The crystal's structure or ground state is in some doubt; see the notes after the results.", "values": {"trapping_energy_eV": 0.0}, "structure": {"cell": {"a": 10.191}, "sites": [["Bi", "24f", 0.0165, 0.1762, 0.6813], ["Ge", "2a", 0, 0, 0], ["O", "8c", 0.1004, 0.1004, 0.1004], ["O", "8c", 0.3049, 0.3049, 0.3049], ["O", "24f", 0.0127, 0.3663, 0.2514]], "relaxed_in": "r²SCAN", "starting_structure": "a measured one from the Crystallography Open Database"}, "ground_state": {"method": "r²SCAN", "program": "our DFT code", "energy_above_hull_meV_per_atom": 0, "magnetic_order": "none"}, "notes_on_the_results": {"notes": ["The supercell has 66 atoms, and its images lie 10.2 Å apart. In that cell, at one mean-value k-point, away from Γ, VASP relaxed three starting distortions with PBEsol, in which none bound the electron, and then the likeliest of them with r²SCAN. In r²SCAN, at that k-point, the undistorted cell's lowest empty orbital is 73% on Bi and 27% on O, counting only what lies within spheres about the atoms, which would miss much of it if it is s-like.", "No self-trapped electron was found. Held on a single Bi (one with 5 O neighbours), it costs 0.12 eV more than a free electron at the conduction-band bottom, and is on the verge of spreading out. So the trapping energy is given as 0. A large polaron, wider than the cell, isn't ruled out.", "The remaining notes are on the crystal's structure and ground state.", "The ground state's band edges weren't searched for again with spin–orbit coupling, so its gap with that may be too wide.", "Without spin–orbit coupling, a wide gap in r²SCAN of an oxide of Bi is typically within about 10% of the measured edge of absorption."]}, "run_times": {"this_property": ["Our DFT code, r²SCAN single point (33 atoms, 5×5×5 k-mesh): 55 s on 4 vCPUs (Intel Xeon 6975P-C).", "Our DFT code, r²SCAN DFPT Γ-point phonons, permittivity and Born charges with their ground state (33 atoms, 3×3×3 k-mesh, further k-points of its own for the field's response): 2.0 min on 16 vCPUs (AMD EPYC).", "pydefect, finite-size charge corrections: 4 s on 4 vCPUs (AMD EPYC)."]}}